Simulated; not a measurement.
{"formula": "Ba3In2Si2", "space_group": "Immm", "property": "plasma frequency and Fermi velocity", "method": {"name": "r²SCAN", "program": "The DFT code and BoltzTraP2 26.3.1", "known_error": "In our tests on 28 metals, its plasma frequencies missed the measured ones by 13% in the median and were mostly too high, most of all in the magnets Fe and FeSn, at 1.7 and 2.6 times the measured."}, "notes": ["BoltzTraP2 interpolated the bands from 420 irreducible k-points. The sums over the Fermi surface are at 300 K, without spin–orbit coupling. The plasma frequency is Drude's, unscreened. All electrons are taken to have one mean free path λ, which isn't calculated. Correlations that make electrons heavier are left out."], "structure": {"cell": {"a": 4.471, "b": 5.164, "c": 20.664}, "sites": [["Ba", "2a", 0, 0, 0], ["Ba", "4j", 0.5, 0, 0.1861], ["In", "4i", 0, 0, 0.4319], ["Si", "4j", 0.5, 0, 0.3595]], "relaxed_in": "r²SCAN", "starting_structure": "a calculated one from the Open Quantum Materials Database"}, "values": {"plasma_frequency_eV": 2.09, "rms_fermi_velocity_1e5_m_per_s": 3.78, "resistivity_times_mean_free_path_1e-16_ohm_m2": 45.1, "lowest_plasma_frequency_eV": 0.69, "highest_plasma_frequency_eV": 2.93, "resistivity_times_mean_free_path_along_best_axis_1e-16_ohm_m2": 23.3, "resistivity_times_mean_free_path_along_worst_axis_1e-16_ohm_m2": 395}, "ground_state": {"method": "r²SCAN", "program": "dft", "energy_above_hull_meV_per_atom": 61, "magnetic_order": "none"}, "notes_on_the_results": {"notes": ["The plasma frequency is 2.93 eV along a, 2.01 along b and 0.69 along c, with a root mean square of 2.09. On their own k-mesh, these sums have 0.40 states per eV and atom at the Fermi level.", "The resistivity times λ is 23.3 × 10⁻¹⁶ Ω m² along a, 47.5 along b and 395 along c, with a harmonic mean of 45.1."]}, "run_times": {"this_property": ["r²SCAN single point with band energies (7 atoms, 240 k-points, bands at 65 k-points): 41 s on 4 vCPUs (Intel Xeon).", "r²SCAN single point with band energies, 4 runs (7 atoms, 240 k-points): from 7 s (bands at 192 k-points) to 10 s (bands at 320 k-points) on 16 vCPUs (AMD EPYC), summing to 34 s.", "BoltzTraP2, band interpolation and Boltzmann transport, 3 runs (7 atoms, 4 bands): from 2 s (65 irreducible k-points) to 3 s (192 irreducible k-points) on 4 vCPUs (AMD EPYC), summing to 7 s.", "Together these used 12 vCPU-minutes."]}}